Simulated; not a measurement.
{"formula": "Na2TlIn3I6", "space_group": "C2/m", "property": "relaxed structure and formation energy", "method": {"name": "r²SCAN+rVV10", "program": "our DFT code"}, "notes": ["A learned potential took the relaxation's first steps, and DFT finished it. No distortion of lower symmetry was looked for, except any that an order of spins or orbitals brings, so the crystal may be unstable against one.", "The values with spin–orbit coupling rest on a further run, with no atom moved. All the others leave it out. In our tests on six compounds, our DFT code and VASP differed by 0.01 eV per atom on average in the coupling's effect on the formation energy.", "The hull is built from a list of measured and predicted phases of these elements, in the same method. Most of those were relaxed by a learned potential and then loosely by DFT, which in a few left the potential's cell as it was.", "Without spin–orbit coupling, which lowers free atoms of Tl, Pb, Bi and Po, the cohesive energy is too high.", "A label such as In1 counts that element's sites, in the structure's order.", "The formation energy is relative to bcc Na, hcp Tl, fcc In and solid I₂.", "Our list of phases has no other structure of this formula, so none was compared.", "Without spin–orbit coupling, the gap in r²SCAN+rVV10 of a halide of Tl or Pb is typically about 10% too narrow.", "With spin–orbit coupling a gap in r²SCAN+rVV10 is usually too narrow, so it needn't be nearer the real one than the gap without."], "structure": {"cell": {"a": 20.803, "b": 4.733, "c": 9.664, "beta": 103.4}, "sites": [["Na", "4i", 0.3289, 0, 0.6615], ["Tl", "2a", 0, 0, 0], ["In", "2c", 0, 0, 0.5], ["In", "4i", 0.3364, 0, 0.1697], ["I", "4i", 0.1728, 0, 0.1052], ["I", "4i", 0.172, 0, 0.5732], ["I", "4i", 0.4856, 0, 0.7405]], "relaxed_in": "r²SCAN+rVV10", "before_relaxation": {"source": "a calculated one from the Alexandria database", "space_group": "C2/m", "cell": {"a": 21.198, "b": 4.845, "c": 9.803, "beta": 103.46}, "sites": [["Na", "4i", 0.33, 0, 0.6611], ["Tl", "2a", 0, 0, 0], ["In", "2c", 0, 0, 0.5], ["In", "4i", 0.3343, 0, 0.1687], ["I", "4i", 0.1712, 0, 0.1038], ["I", "4i", 0.1721, 0, 0.5747], ["I", "4i", 0.4883, 0, 0.7414]]}}, "values": {"formation_energy_eV_per_atom": -0.826, "energy_above_hull_meV_per_atom": 47, "cohesive_energy_eV_per_atom": 2.6, "band_gap_eV": 2.01, "gap_is_direct": false, "least_direct_gap_eV": 2.12, "density_g_per_cm3": 4.87, "volume_Å3_per_atom": 38.57, "magnetic_order": "none", "formation_energy_with_spin_orbit_eV_per_atom": -0.799, "band_gap_with_spin_orbit_eV": 1.84, "least_direct_gap_with_spin_orbit_eV": 1.96, "dimensions_of_bonding": 3, "is_polar": false, "nearest_neighbours_Å": {"Na–I": 3.17, "In–I": 3.31, "Tl–I": 3.41}, "neighbours": {"Na": "6 I at 3.17 to 3.28 Å [NaI₆ octahedron]", "Tl": "6 I (4 at 3.41 and 2 at 3.50 Å) [TlI₆ octahedron, angles 83 to 97°]", "In1": "6 I (4 at 3.38 and 2 at 3.48 Å) [InI₆ octahedron, angles 84 to 96°]", "In2": "6 I at 3.31 to 3.60 Å [InI₆ octahedron, angles 84 to 95°]", "I1": "2 Na at 3.27 Å, 3 In (1 at 3.31 and 2 at 3.53 Å) and 1 Tl at 3.50 Å", "I2": "3 Na (1 at 3.18 and 2 at 3.28 Å) and 3 In (2 at 3.46 and 1 at 3.48 Å)", "I3": "1 Na at 3.17 Å, 3 In (2 at 3.38 and 1 at 3.60 Å) and 2 Tl at 3.41 Å"}, "lowest_mixture_of_other_formulas": [{"formula": "InI", "space_group": "Cmcm", "share_of_atoms": 0.5, "formation_energy_eV_per_atom": -0.522, "structure_is_from": "the Materials Project"}, {"formula": "NaI", "space_group": "Fm-3m", "share_of_atoms": 0.333, "formation_energy_eV_per_atom": -1.472, "structure_is_from": "the Materials Project"}, {"formula": "TlI", "space_group": "Cmcm", "share_of_atoms": 0.167, "formation_energy_eV_per_atom": -0.724, "structure_is_from": "the Materials Project"}], "energy_above_that_mixture_meV_per_atom": 47}, "notes_on_the_results": {"notes": ["Through its 6 I, Na shares edges with 4 Na, 2 Tl and 6 In, and corners with 6 In. Through its 6 I, Tl shares edges with 4 Na, 2 Tl and 6 In, and corners with 6 In. Through its 6 I, In1 shares edges with 4 Na, 2 Tl and 6 In, and corners with 2 Na and 4 Tl. Through its 6 I, In2 shares edges with 4 Na, 2 Tl and 6 In, and corners with 5 Na and 1 Tl.", "No moments survive from a start with parallel spins.", "The band gap is indirect, from the zone-boundary point k = (1, 0, 0) to the zone-boundary point k = (0.5, 0.5, 0). The least direct gap lies at the zone-boundary point k = (0.5, 0.5, 0). Here k is in the reciprocal axes of the conventional cell."], "on_the_method": {"known_error": "On compounds with a large volume per atom in our tests, it missed measured formation enthalpies by 0.06 eV per atom and volumes by 1.7% on average. Its competing phases and elements may have used any of our builds. Put on one zero, their energies agreed within 0.13 meV per atom in nine of ten, but about one magnetic run in fifty ended in another state."}}, "run_times": {"relaxation_and_ground_state": ["The learned potential PET-MAD, first guess at the structure, which DFT may not use (12 atoms): 11 s on 4 vCPUs (AMD EPYC).", "Our DFT code, r²SCAN+rVV10 single point, 2 runs (12 atoms): 10 s (15 k-points) and 24 s (25 k-points, spin-polarised) on 4 vCPUs (Intel Xeon).", "Our DFT code, r²SCAN+rVV10 relaxation, 2 runs (12 atoms): 13 s (25 k-points, 7 steps) and 15 s (96 k-points, 2 steps) on 16 vCPUs (Intel Xeon).", "Our DFT code, r²SCAN+rVV10 single point with band energies, 2 runs (12 atoms, 25 k-points): 22 s (bands at 44 k-points) and 24 s (bands at 74 k-points) on 16 vCPUs (Intel Xeon).", "Our DFT code, r²SCAN+rVV10+SOC single point with band energies, 2 runs (12 atoms, 15 k-points): 23 s (bands at 9 k-points) and 33 s (with a search for the band edges over many further k-points) on 16 vCPUs (Intel Xeon).", "Together these used 38 vCPU-minutes."]}}